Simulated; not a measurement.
{"formula": "Ba3Hf2Se7", "space_group": "I4/mmm", "property": "phonon spectrum", "method": {"name": "harmonic phonons by finite displacements in r²SCAN+rVV10", "program": "Our DFT code for the forces and phonopy 4.13 for the interpolation, with our own scripts for the force constants and sums", "known_error": "In our tests of r²SCAN, 11 of 136 crystals with a measured structure had an imaginary mode, and in 7 crystals whose lowest mode was at 20i to 73i cm⁻¹, VASP's lay within 9 cm⁻¹ of it."}, "notes": ["The force constants are from frozen waves at 4 distinct wavevectors, on a superlattice that is at least 10 Å across. One 10.5 Å across wasn't run, since it might have passed our limits on one calculation's memory, time or number of runs.", "The LO–TO splitting is from Born charges and ε∞ found by perturbation theory in our DFT code with r²SCAN.", "The optical frequencies at Γ are without the shift of the longitudinal modes.", "The zone's boundary is listed only where a wave doubles the cell.", "The dispersion's lines are in the reciprocal axes of the conventional cell, and run from Γ up to the wave that doubles the primitive cell. A point with * is interpolated, which is least sure for the lowest branches, and can make a real mode imaginary. At ζ = 0 the longitudinal modes have their shift for that direction.", "A negative frequency is an imaginary one.", "Wavevectors q are in the reciprocal axes of the conventional cell.", "The values leave out spin–orbit coupling."], "caution": "Some of these results are doubtful; see the notes after them.", "structure": {"cell": {"a": 5.172, "c": 26.568}, "sites": [["Ba", "2a", 0, 0, 0], ["Ba", "4e", 0, 0, 0.1804], ["Hf", "4e", 0, 0, 0.3991], ["Se", "2b", 0, 0, 0.5], ["Se", "4e", 0, 0, 0.3008], ["Se", "8g", 0, 0.5, 0.0958]], "relaxed_in": "r²SCAN+rVV10", "starting_structure": "a calculated one from the Alexandria database"}, "values": {"has_imaginary_modes": true, "most_imaginary_frequency_cm-1": -47, "most_imaginary_at": "q = (1/2, 1/2, 0)", "highest_frequency_cm-1": 282, "optical_frequencies_at_gamma_cm-1": [28, 28, 34, 34, 40, 40, 50, 50, 57, 57, 65, 70, 70, 74, 74, 76, 77, 77, 79, 79, 80, 85, 87, 91, 101, 136, 186, 217, 229, 229, 230, 230, 232], "highest_longitudinal_frequency_at_gamma_cm-1": 276, "frequencies_at_zone_boundary_cm-1": {"q = (1/2, 1/2, 0)": [-47, -42, -34, -28, 21, 33, 40, 41, 50, 55, 58, 60, 64, 71, 75, 77, 82, 92, 106, 108, 114, 119, 119, 131, 134, 162, 162, 162, 162, 177, 188, 190, 203, 209, 279, 282], "q = (1/2, 0, 1/2)": [-31, 36, 36, 38, 42, 47, 47, 51, 51, 54, 61, 69, 71, 72, 74, 75, 78, 82, 92, 95, 96, 98, 99, 108, 112, 122, 126, 162, 162, 189, 193, 197, 229, 230, 266, 268], "q = (0, 0, 1)": [16, 16, 24, 24, 34, 34, 44, 44, 47, 48, 48, 53, 55, 60, 60, 64, 64, 75, 75, 75, 76, 76, 82, 82, 85, 94, 111, 126, 132, 213, 229, 229, 230, 230, 233, 241]}, "dispersion_cm-1": {"(ζ, 0, 0)": {"ζ = 0": [0, 0, 0, 28, 28, 34, 35, 40, 41, 50, 50, 57, 65, 67, 70, 70, 74, 76, 77, 77, 79, 79, 80, 85, 87, 91, 101, 129, 136, 186, 217, 229, 230, 230, 232, 276], "ζ = 1/2*": [-31, 36, 37, 38, 42, 46, 47, 51, 51, 54, 61, 69, 70, 71, 74, 77, 78, 82, 93, 93, 98, 99, 100, 102, 116, 121, 126, 161, 162, 189, 193, 197, 229, 230, 266, 268], "ζ = 1": [16, 16, 24, 24, 34, 34, 44, 44, 47, 48, 48, 53, 55, 60, 60, 64, 64, 75, 75, 75, 76, 76, 82, 82, 85, 94, 111, 126, 132, 213, 229, 229, 230, 230, 233, 241]}, "(ζ, ζ, 0)": {"ζ = 0": [0, 0, 0, 28, 28, 34, 35, 40, 41, 50, 50, 57, 65, 67, 70, 70, 74, 76, 77, 77, 79, 79, 80, 85, 87, 91, 101, 129, 136, 186, 217, 229, 230, 230, 232, 276], "ζ = 1/4*": [25, 28, 31, 36, 39, 40, 47, 50, 55, 57, 57, 57, 63, 66, 70, 71, 83, 96, 97, 97, 99, 109, 109, 110, 114, 114, 129, 130, 142, 186, 191, 202, 220, 221, 276, 279], "ζ = 1/2": [-47, -42, -34, -28, 21, 33, 40, 41, 50, 55, 58, 60, 64, 71, 75, 77, 82, 92, 106, 108, 114, 119, 119, 131, 134, 162, 162, 162, 162, 177, 188, 190, 203, 209, 279, 282]}, "(0, 0, ζ)": {"ζ = 0": [0, 0, 0, 28, 28, 34, 34, 40, 40, 50, 50, 57, 57, 65, 70, 70, 74, 74, 76, 77, 77, 79, 79, 80, 85, 87, 101, 125, 136, 217, 228, 229, 229, 230, 230, 244], "ζ = 1/2*": [11, 11, 26, 26, 26, 34, 34, 41, 41, 49, 49, 58, 58, 59, 68, 68, 71, 75, 75, 75, 76, 76, 81, 81, 85, 90, 107, 125, 134, 215, 229, 229, 230, 230, 231, 243], "ζ = 1": [16, 16, 24, 24, 34, 34, 44, 44, 47, 48, 48, 53, 55, 60, 60, 64, 64, 75, 75, 75, 76, 76, 82, 82, 85, 94, 111, 126, 132, 213, 229, 229, 230, 230, 233, 241]}}, "density_of_states": {"bin_width_cm-1": 20, "percent_of_modes": [1, 10, 17, 17, 11, 10, 7, 3, 1, 6, 4, 4, 0, 5, 1], "percent_imaginary": 2.6}, "mean_frequency_cm-1": null, "zero_point_energy_meV_per_atom": null, "vibrational_entropy_J_per_K_mol_atoms": null, "isochoric_heat_capacity_J_per_K_mol_atoms": null}, "ground_state": {"method": "r²SCAN+rVV10", "program": "our DFT code", "energy_above_hull_meV_per_atom": 50, "magnetic_order": "none"}, "notes_on_the_results": {"notes": ["There are imaginary modes at 2 of the 4 wavevectors that were calculated. The lowest calculated mode is 47i cm⁻¹ at q = (1/2, 1/2, 0). It has 92% of its kinetic energy on Se. Se moves furthest. So the crystal would distort at 0 K, unless zero-point motion prevents it. Heat can make such a structure stable, which harmonic phonons can't show.", "The sums over the modes don't count as values, since they need every mode to be real. With every imaginary mode, which is 2.6% of all, taken as a real one of the same size, the sums over the zone give a mean frequency of 105 cm⁻¹, a zero-point energy of 19.6 meV per atom, and at 298 K an entropy of 47.4 and a heat capacity of 24.2 J/(K·mol of atoms). The lowest gap in the spectrum runs from 163 to 177 cm⁻¹.", "The remaining notes are on the crystal's structure and ground state.", "At its size, the gap in r²SCAN+rVV10 is typically 20 to 40% too narrow, by our tests, and can be under half the real one."]}, "run_times": {"this_property": ["Our DFT code, r²SCAN+rVV10 single point (12 atoms, 200 k-points): 31 s on 4 vCPUs (AMD EPYC).", "Our DFT code, r²SCAN+rVV10 single point, 37 runs: from 38 s (12 atoms, 200 k-points) to 1.8 min (24 atoms, 100 k-points) on 16 vCPUs, summing to 47 min.", "Our DFT code, r²SCAN DFPT permittivity and Born charges with their ground state (12 atoms, 72 k-points, 243-point k-mesh for the density and further k-points of its own for the field's response): 2.7 min on 16 vCPUs (AMD EPYC).", "phonopy, phonon spectrum and thermal properties from given force constants (12 atoms): 3 s on 4 vCPUs (AMD EPYC).", "phonopy, phonon density of states from given force constants (12 atoms): 2 s on 4 vCPUs (AMD EPYC).", "phonopy, phonon dispersion from given force constants (12 atoms): 2 s on 4 vCPUs (AMD EPYC).", "Together these used 13 vCPU-hours."]}}